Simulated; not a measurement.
{"formula": "Ba4TiN4", "space_group": "P-1", "property": "point defect", "of": {"defect": "O on N's site", "site": ["N", "2i", 0.4591, 0.1807, 0.1267]}, "method": {"name": "r²SCAN supercell at one k-point, searched from several starting structures in PBEsol, relaxed in VASP, given its energies by single points in our DFT code, corrected for its size, and set against HSE06's band edges", "program": "VASP 6.6.1 for the supercells' structures, with our DFT code for their energies, our DFT code for the band edges and the permittivity, and pydefect 0.10.1 for the correction", "known_error": "Twenty donors' levels were 0.15 eV from measured ones on average, but the seven deeper than 0.1 eV were 0.4 off and the worst 1.4; formation energies were 0.5 eV off for Schottky and Frenkel pairs, nearly all in halides, and a like calculation of neutral oxygen vacancies was 0.8 eV off. All those tests but the oxygen vacancies' had VASP's energies for the supercells, and not our DFT code's. The cells weren't relaxed again in our DFT code, which would usually change the energies only slightly. A capture's relaxation and emission peak are more sensitive to that."}, "notes": ["Only the nearest neighbours are listed, so longer bonds may be left out.", "The remaining notes are on the crystal's structure and ground state.", "The gap in r²SCAN is typically 20 to 30% too narrow, by our tests."], "caution": "Some of these results are doubtful; see the notes after them.", "structure": {"cell": {"a": 6.716, "b": 6.79, "c": 9.646, "alpha": 72.2, "beta": 79.42, "gamma": 66}, "sites": [["Ba", "2i", 0.2114, 0.005, 0.0617], ["Ba", "2i", 0.2471, 0.7304, 0.4604], ["Ba", "2i", 0.2697, 0.0766, 0.6542], ["Ba", "2i", 0.2914, 0.5245, 0.8797], ["Ti", "2i", 0.2312, 0.3381, 0.2562], ["N", "2i", 0.035, 0.1746, 0.3177], ["N", "2i", 0.0755, 0.6388, 0.1373], ["N", "2i", 0.4004, 0.3141, 0.4113], ["N", "2i", 0.4591, 0.1807, 0.1267]], "relaxed_in": "r²SCAN", "starting_structure": "a calculated one from the Materials Project"}, "values": {"host_band_gap_eV": 1.67, "stable_charges": [1, 0], "further_charges_may_be_stable": true, "transition_levels": [{"charges": "+1/0", "above_valence_band_eV": 1.28, "below_conduction_band_eV": 0.39}], "formation_energy_with_fermi_level_at_valence_band_top_eV": {"+1": -0.57, "0": 0.7}, "formation_energy_with_fermi_level_in_mid_gap_eV": 0.26, "growth_for_these_energies": {"chemical_potentials_from_elements_at_0_K_eV": {"O": -4.96, "N": -0.74}, "in_equilibrium_with": ["the phases into which the crystal would decompose, in its place", "solid Ba₁₂N₇ from our own calculations", "solid BaN₂ from the Materials Project", "solid BaO from the Materials Project"]}, "unpaired_electrons": {"+1": 0, "0": 1}, "capture_of_a_carrier": {"charge_before": 0, "captures": "hole", "zero_phonon_line_eV": 1.28, "relaxation_energy_eV": 0.4, "mean_phonon_energy_meV": 32, "huang_rhys_factor": 12.5, "classical_barrier_to_nonradiative_capture_eV": 0.47, "emission_peak_if_radiative_eV": 0.88, "emission_width_at_300_K_eV": 0.36}}, "ground_state": {"method": "r²SCAN", "program": "our DFT code", "energy_above_hull_meV_per_atom": 44, "magnetic_order": "none"}, "notes_on_the_results": {"notes": ["Charges from +1 to −1 were calculated, in a supercell of 54 atoms whose images lie 10.7 Å apart. There, at one mean-value k-point, away from Γ, VASP relaxed eleven defect structures with PBEsol, and then, with r²SCAN, the best at each charge that the defect held. A relaxation stops, often at its first step in the second functional, once it is predicted to gain under 4 meV more in the first or 8 meV in the second, and that gain is counted. One that runs out of steps may have up to 50 meV left. The size correction (after Kumagai and Oba) uses a static permittivity of 21 to 31 by axis. Of three sites it is on the one that is lowest at a charge of +1, by 0.01 and 0.03 eV in PBEsol. Its other charges were started only there, and on another site its levels may differ. Of the four sites that N has, only three were calculated.", "Aligned by the mean electrostatic potential, HSE06's valence-band top lies 0.43 eV below r²SCAN's, and its conduction-band bottom 0.16 eV above r²SCAN's, whose gap is 1.09 eV with the supercell's settings. Unless it is said below, a deep level stays put while those edges move, so its depth changes by that edge's shift.", "The formation energies and levels are from single points in our DFT code with r²SCAN, at the same k-point, on the structures that VASP relaxed: the perfect cell's and the defect's at charges of +1 and 0. The elements' energies are our DFT code's too, as the chemical potentials are. The structures, the spins, the orbitals that decide which states count and the relaxation that follows a capture are VASP's. So are r²SCAN's own gap and band edges above.", "At a charge of +1, it has 1 Ti at 1.97 Å and 4 Ba at 2.70 to 2.79 Å, where N had 1 Ti at 1.96 Å and 4 Ba at 2.65 to 2.80 Å. At a charge of 0, with one unpaired electron and 55% of the atoms' spin on three Ba, it has 1 Ti at 1.94 Å and 4 Ba at 2.67 to 2.84 Å, where N had 1 Ti at 1.96 Å and 4 Ba at 2.65 to 2.80 Å, and lies 0.3 Å off the site.", "By these energies the crystal can't form from N₂ at 1000 K and 1 bar (−1.03 eV for N), so, of the growths that its competing phases allow, the one that needs the least of that gas is taken, whether or not it is the best. These energies put the crystal 44 meV per atom above its competing phases of other formulas, so it is taken as level with them, which narrows the chemical potentials' range or fixes them.", "At a charge of 0 the defect can capture a hole from the valence-band top, which frees 1.28 eV. The atoms then move, by 3.4 amu^½ Å in mass-weighted distance, and give 0.40 eV to phonons, so the emission peaks at 0.88 eV. Of that relaxation, 0.17 eV is the correction for the cell's size, mostly for the ions' polarisation beyond it. The motion and its forces are only those within the cell. By the forces that set off that motion, the phonons' mean energy is 32 meV, and so the Huang–Rhys factor is 12. That makes the band 0.27 eV wide at half its height in the cold, and 0.36 eV at 300 K. The two states' parabolas cross 0.47 eV up, which is the classical barrier to capture without light. Any error in HSE06's gap passes into these energies. Stiff modes rule the phonons' mean energy, so the Huang–Rhys factor is a lower bound. In our tests in GaN, this method's emission peaks were 0.15 to 0.9 eV too low.", "At a charge of −1 the extra electrons spread widely from each of the search's usual starting structures that settled in PBEsol, whose conduction band lies too low. So three distorted starting structures were relaxed again at a k-point where that band lies 0.08 eV higher. None gave a settled structure with those electrons localised in the gap. A DX centre isn't ruled out.", "With the Fermi level less than 0.57 eV above the valence-band top its energy is below zero, so it would form until it had pushed the Fermi level back."]}, "run_times": {"this_property": ["Our DFT code, r²SCAN single point (18 atoms, 24 k-points): 18 s on 4 vCPUs (Intel Xeon).", "Our DFT code, HSE06 single point with band energies (18 atoms, 48 k-points, bands at 1 k-point): 2.6 min on 32 vCPUs (Intel Xeon).", "Our DFT code, r²SCAN single point with band energies (18 atoms, 60 k-points, bands at 4 k-points): 10 s on 16 vCPUs (Intel Xeon).", "Our DFT code, r²SCAN DFPT Γ-point phonons, permittivity and Born charges with their ground state (18 atoms, 75 k-points, further k-points of its own for the field's response): 91 s on 16 vCPUs (AMD EPYC).", "pydefect, finite-size charge corrections, 12 runs: 2 to 6 s each on 4 vCPUs (Intel Xeon), summing to 41 s.", "Our DFT code, r²SCAN single point, 3 runs (54 atoms, 1 k-point): from 18 s to 90 s (spin-polarised) on 4 vCPUs (Intel Xeon), summing to 2.6 min.", "Its runs, timed or not, include those on the perfect crystal, and any on an element, but not those behind its hull of competing phases."]}}